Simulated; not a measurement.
{"formula": "CsAgCl2", "space_group": "Cmcm", "property": "point defect", "of": {"defect": "Cd on Ag's site"}, "method": {"name": "DD-RSH-CAM supercell at one k-point, with the atoms held where r²SCAN+rVV10 left them after a search in PBEsol, and corrected for its size", "program": "VASP 6.6.1, with our DFT code for the band gap and the permittivities, and pydefect 0.10.1 for the correction", "known_error": "Seventeen donors' levels were 0.19 eV from measured ones on average, but the six deeper than 0.1 eV were 0.4 off and the worst 1.7."}, "notes": ["Charges from +1 to −1 were calculated, in a supercell of 48 atoms whose images lie 11.2 Å apart. There, at one mean-value k-point, away from Γ, VASP relaxed twelve defect structures with PBEsol, and then, with r²SCAN+rVV10, the best at each charge that the defect held. A relaxation stops, often at its first step in the second functional, once it is predicted to gain under 4 meV more in the first or 8 meV in the second, and that gain is counted. One that runs out of steps may have up to 50 meV left. The size correction (after Kumagai and Oba) uses a static permittivity of 6.0 to 9.3 by axis.", "VASP then ran DD-RSH-CAM on four of the defect's structures and on the perfect cell, with the atoms held. Those are the states that were stable in r²SCAN or might become so, and the hybrid hasn't tested any other charge. The valence-band top is the perfect cell's highest level, moved by r²SCAN's step from its k-point to the true top, and the gap of 5.7 eV is DD-RSH-CAM's by our DFT code. DD-RSH-CAM's share of exact exchange falls from 100% at short range to 32% at long range, which is the inverse of the crystal's electronic permittivity, and is half way between at 0.4 Å.", "Only the nearest neighbours are listed, so longer bonds may be left out.", "The remaining notes are on the crystal's structure and ground state.", "r²SCAN+rVV10 puts Cu's and Ag's filled d levels too high, so such a compound's gap is typically 1 to 2 eV too narrow, and can close."], "caution": "Some of these results are doubtful; see the notes after them.", "structure": {"cell": {"a": 4.348, "b": 19.109, "c": 5.576}, "sites": [["Cs", "4c", 0, 0.0838, 0.25], ["Ag", "4c", 0, 0.3007, 0.25], ["Cl", "4c", 0, 0.4325, 0.25], ["Cl", "4c", 0, 0.724, 0.25]], "relaxed_in": "r²SCAN+rVV10", "starting_structure": "a measured one from the Crystallography Open Database"}, "values": {"host_band_gap_eV": 5.74, "stable_charges": [1, -1], "transition_levels": [{"charges": "+1/-1", "above_valence_band_eV": 4.52, "below_conduction_band_eV": 1.23}]}, "ground_state": {"method": "r²SCAN+rVV10", "program": "our DFT code", "energy_above_hull_meV_per_atom": 0, "magnetic_order": "none"}, "notes_on_the_results": {"notes": ["As the Fermi level rises through the gap, the defect's charge goes from +1 to −1. (+1/−1) lies 4.52 eV above the valence-band top and 1.23 eV below the conduction-band bottom. It takes more than one electron at once (negative U), and there the charge 0 lies 0.16 eV higher.", "Counting from the valence-band top, the study from r²SCAN+rVV10's energies, in HSE06's gap of 3.8 eV, has (+1/0) at 2.66 eV; (0/−1) unsettled at 3.13 eV. That puts (+1/0) 1.13 eV below HSE06's conduction-band bottom. That study's energy at a charge of 0 isn't plain r²SCAN's, whose self-interaction tends to spread a carrier. The trapped electron's energy is taken from its orbital, as calculated in the same structure without that carrier. Not all of that study's levels are settled.", "At a charge of +1, it has 5 Cl at 2.46 to 2.66 Å, where Ag had 5 Cl at 2.52 to 2.83 Å. At a charge of −1, it has 4 Cl at 2.72 to 3.02 Å and 2 Ag at 2.77 Å, where Ag had 5 Cl at 2.52 to 2.83 Å (of which 1 Cl is now 3.37 Å away), and lies 0.6 Å off the site, and one Cl atom has moved 1.1 Å away from the defect's site.", "With self-interaction taken out, the study in r²SCAN traps an electron 1.13 eV from the conduction-band bottom, at a charge of 0. Methods can differ by half an eV or more on such a carrier, even on one structure."]}, "run_times": {"this_property": ["Our DFT code, r²SCAN DFPT permittivity and Born charges with their ground state (8 atoms, 40 k-points, further k-points of its own for the field's response): 31 s on 4 vCPUs (AMD EPYC).", "Our DFT code, RPA@r²SCAN dielectric matrix at one q-point with its ground state (8 atoms, 6 k-points, 966 empty bands, 150 eV screening cutoff): 25 s on 16 vCPUs (Intel Xeon).", "Our DFT code, DD-RSH-CAM single point (8 atoms, 48 k-points): 38 s on 16 vCPUs (Intel Xeon).", "Our DFT code, DD-RSH-CAM's screened stand-in single point with band energies (8 atoms, 48 k-points, bands at 1 k-point): 57 s on 16 vCPUs (Intel Xeon).", "Our DFT code, r²SCAN single point, 2 runs (8 atoms): 7 s (40 k-points) and 11 s (160 k-points) on 4 vCPUs (AMD EPYC).", "Our DFT code, r²SCAN single point with band energies, 4 runs (8 atoms, 40 k-points): from 6 s (bands at 10 k-points) to 14 s (bands at 76 k-points) on 4 vCPUs (AMD EPYC), summing to 37 s.", "Our DFT code, HSE06 single point with band energies (8 atoms, 48 k-points, bands at 1 k-point): 39 s on 16 vCPUs (Intel Xeon).", "Our DFT code, r²SCAN single point with band energies (8 atoms, 100 k-points, bands at 4 k-points): 12 s on 4 vCPUs (Intel Xeon).", "Our DFT code, r²SCAN DFPT Γ-point phonons, permittivity and Born charges with their ground state (8 atoms, 40 k-points, further k-points of its own for the field's response): 38 s on 16 vCPUs (Intel Xeon).", "pydefect, finite-size charge corrections, 18 runs: 2 to 3 s each on 4 vCPUs, summing to 44 s.", "Its runs, timed or not, include those on the perfect crystal, and the semilocal search for the defect's structures."]}}